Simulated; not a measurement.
{"formula": "BeCdSi2As4", "space_group": "I-4", "property": "second-order optical susceptibility", "method": {"name": "r²SCAN perturbation theory to third order, for the electrons at low frequency with the ions held", "program": "The DFT code, with our own scripts for the figures over directions", "known_error": "In our tests on CdTe, ZnGeP₂, GaAs and ZnO, whose gaps in r²SCAN are under 1.5 eV, the largest entries were 1.2, 1.2, 1.35 and 3.2 times those measured with infrared light (ZnO's by Zu et al., arXiv:2304.14532), and a smaller entry was far rougher."}, "notes": ["The response has local fields but no excitons, and keeps r²SCAN's own gap, which is about 1.4 eV on its k-mesh, though a mesh can miss the band edges.", "d is half of χ⁽²⁾, in Voigt's notation with x, y and z along a, b and c. Symmetry, and Kleinman's at low frequency, gives the entries that aren't listed, and all change sign in the inverted crystal.", "A powder's d is Kurtz and Perry's root mean square over orientations, which ignores phase matching. The largest d is a size, without its sign.", "The remaining notes are on the crystal's structure and ground state.", "The gap in r²SCAN is typically 20 to 30% too narrow, by our tests."], "structure": {"cell": {"a": 5.594, "c": 10.926}, "sites": [["Be", "2a", 0, 0, 0], ["Cd", "2c", 0, 0.5, 0.25], ["Si", "2b", 0, 0, 0.5], ["Si", "2d", 0, 0.5, 0.75], ["As", "8g", 0.2263, 0.262, 0.8851]], "relaxed_in": "r²SCAN", "starting_structure": "a calculated one from the Open Quantum Materials Database"}, "values": {"powder_d_pm_per_V": 60.2, "largest_d_with_pump_and_harmonic_polarised_alike_pm_per_V": 82.2, "light_polarised_for_that_d": "at θ = 55° from z and φ = 42° from x", "d_pm_per_V": {"d14": -70.7, "d31": -8.23}, "refractive_indices_for_light_polarised": {"across c": 3.254, "along c": 3.307}, "miller_ratio_pm_per_V": 0.066}, "ground_state": {"method": "r²SCAN", "program": "dft", "energy_above_hull_meV_per_atom": 44, "magnetic_order": "none"}, "notes_on_the_results": {"notes": ["Miller's ratio is the powder's d over the cube of the mean linear susceptibility. The run bounds its own numerical error at 0.09 pm/V in an entry of d."]}, "run_times": {"this_property": ["r²SCAN DFPT Raman tensors and χ⁽²⁾ with their ground state (8 atoms, 4×4×4 k-mesh, 8×8×8 k-mesh for the density and further k-points of its own for the field's response): 5.5 min on 16 vCPUs (AMD EPYC)."]}}